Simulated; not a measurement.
{"formula": "Ba2MgZn4Si3", "space_group": "P-4m2", "property": "Bader charges", "method": {"name": "r²SCAN, with Bader's analysis of the density", "program": "our DFT code", "known_error": "In our tests on over 100 crystals, our DFT code's and VASP's mean charges of an element differed by 0.01 e in the median, and by about 0.3 e at most, in perchlorates, where our DFT code's match a calculation with all the electrons."}, "notes": ["Sites are numbered by element in the order of the structure's list, and are given only where an element's atoms differ by 0.05 e or more.", "A Bader charge is not an oxidation state: in a salt it's usually smaller, and in an alloy it also counts how the atoms share the space.", "Our own script averages the atoms' charges, and gives any maximum of the density on a bond between two like atoms of a non-metal or metalloid to those atoms.", "Electrons between the atoms, as in an electride, count as an atom's unless the density has a maximum there."], "structure": {"cell": {"a": 4.417, "c": 10.948}, "sites": [["Ba", "2g", 0, 0.5, 0.2654], ["Mg", "1a", 0, 0, 0], ["Zn", "1c", 0.5, 0.5, 0.5], ["Zn", "1d", 0, 0, 0.5], ["Zn", "2g", 0, 0.5, 0.8588], ["Si", "1b", 0.5, 0.5, 0], ["Si", "2g", 0, 0.5, 0.625]], "relaxed_in": "r²SCAN", "starting_structure": "a calculated one from the Alexandria database"}, "values": {"mean_charges_e": {"Ba": 1.19, "Mg": 1.39, "Zn": -0.27, "Si": -0.89}, "charges_of_unlike_sites_e": {"Zn1": 0.1, "Zn2": 0.1, "Zn3": -0.64, "Si1": -1.0, "Si2": -0.83}, "mean_basin_volumes_Å3": {"Ba": 25.4, "Mg": 8.3, "Zn": 19.7, "Si": 25.3}}, "ground_state": {"method": "r²SCAN", "program": "our DFT code", "energy_above_hull_meV_per_atom": 72, "magnetic_order": "none"}, "run_times": {"this_property": ["Our DFT code, r²SCAN single point with Bader charges (10 atoms, 384 k-points): 31 s on 4 vCPUs (AMD EPYC)."]}}